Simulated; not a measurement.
{"title": "A matched pair for the selective deposition of HfO₂: HfI₄, with EtOH as the inhibitor, on Cu(111) and on HfO₂", "precursor": "HfI₄ [hafnium tetraiodide]", "inhibitor": "EtOH [ethanol]", "co-reactant": "H₂O [water]", "series": ["Selective deposition: each precursor, after EtOH [ethanol], on two surfaces. The first is bare Cu(111), and the second is amorphous HfO₂ with 6.7 OH per nm²", "Selective deposition: HfI₄ [hafnium tetraiodide], after each inhibitor, on two surfaces. The first is bare Cu(111), and the second is amorphous HfO₂ with 6.7 OH per nm²"], "method": "Plane-wave PAW DFT, on periodic slabs. Learned potentials quenched any glass and proposed the poses and paths, and r²SCAN+rVV10 refined the lowest, so it gives the structures, bond lengths and charges. The other functionals' energies are single points on those structures, with hybrids only where the slab has a gap. A lower pose or path may exist, and only a few sorts of first reaction were searched. On a layer those were up to three sorts at what is left of the surface, and one attack on the inhibitor.", "known_errors": "Such calculations failed our test of whether they predict a measured selectivity. A kinetic rule, which we fixed beforehand, turned their energies into a call of growth on one surface, on the other, or with no selectivity. It was right for 22 of 50 published cases (44%), where always saying “no selectivity” is right for 25. Of the 25 selective cases it got 6 and had 3 backwards, and it called 9 of the other 25 selective. Where all the functionals agreed it was right for 19 of 38. On 24 further cases it got 11, as does that same guess. This tests the slabs, the energies and that rule together, and says nothing of any one energy's accuracy. The simpler comparisons of rates that are given here weren't tested themselves, and neither they nor the methods' agreement should be read as a forecast of whether or where a film grows. Each surface is one small, ideal patch, which is taken to stay as it is. A rate is that of the most reactive site that was found, however scarce, so a face with few such sites can seem as reactive as one with many. Steps, grain boundaries, dirt, later reactions, the precursor's decomposition in the gas and the growth of nuclei are left out, so a ratio of first steps' rates isn't a film's selectivity. This method's transition states missed our check against measurements: r²SCAN+rVV10 put 18 of 19, mostly of small molecules on silicon and metals, lower against the gas than experiments do, and was off by 0.38 eV on average (76% of their mean size, or 3.7 decades in a rate at 250 °C), and rev-vdW-DF2 by 0.30 eV (59%). A second check judged r²SCAN+rVV10's mean errors by pass marks that we fixed beforehand. Its measurements are mostly of small molecules, and its desorptions mostly of weakly bound ones, near 200 K. The 55 free-energy barriers to desorption from metals were 22% off, mostly too high, which passes, but is no better than guessing one value for all (rev-vdW-DF2 was 30% off, mostly too low, and misses). Without Au and Ag r²SCAN+rVV10's error is 32%, which would miss. The 31 on bare oxides and graphite were 18% off, which passes (rev-vdW-DF2 was 29% off, and misses). The 20 prefactors of desorption were 1.5 decades off, mostly too high, which only just passes, but is no better than guessing one value for all. The 16 free-energy barriers to a first reaction on metals were 26% off, mostly too low, which misses (rev-vdW-DF2 was 26% off, mostly too low, and misses). The 14 free-energy barriers to a layer's decomposition on metals were 51% off, mostly too high, which misses, and is no better than guessing one value for all (rev-vdW-DF2 was 50% off, and misses). The worst was four times too high, in a perfect layer that left its fragments no free site, and 3 more layers gave no value. The 10 chances that a precursor reacts at a collision were 4.2 decades off, too high in 8, which misses, and is no better than guessing one value for all (rev-vdW-DF2 was 4.0 decades off, too high in 8, and misses). About half of those references are our estimates from the dose that saturates a face, whereas the calculation is for its best site. The 12 chances that H₂ or CH₄ reacts at a collision with a metal were 1.6 decades off, too high in 12, which passes (rev-vdW-DF2 was 1.0 decades off, too high in 10, and passes). The 43 full layers' densities were 27% off, which misses. On metals the outcome was right for 42 of 43 molecules that react on heating, and 18 of 27 that leave whole, which misses. Another 5 of its slowest cases hadn't ended. No rate was checked for a precursor of Mo, Ru or Hf, on a native oxide, or for any precursor on a layer.", "definitions": "Energies are electronic ones, in eV, with no zero-point term. A binding energy, a top and a reaction energy count from the surface and the molecule apart, and are negative where they lie lower. A reaction's top is its highest saddle, or what stands in for one, and its products may lie higher still. Its barrier is that top above the whole molecule's bound state, as it's given. No barrier was searched between that state and the gas or a path's start, so the desorption barrier is taken as the binding's size. A reaction's values are those of the site where its path was followed, and its product may lie lower at another. A table of the fastest reaction's rates takes each method's own fastest at each temperature. But on a layer each reaction's way in from the gas was followed too, and gives the top where it's the harder step. A layer's loss counts from the intact layer, with any co-reactant apart. It's that of one of the better-held molecules, so a weaker one may go sooner, and the last ones later. A method that has no value for it is given r²SCAN+rVV10's in the fates. Those and the uptakes are a freshly dosed layer's, before any co-reactant. A star marks what is bound to the surface, and ·H a molecule or ligand that has taken up a hydrogen.", "rates": {"about": "Rates are by transition-state theory, from each named method's energies on r²SCAN+rVV10's structures, with a value for each temperature. The spread is the range of the methods' logarithms. rev-vdW-DF2 and optB88-vdW are close kin, so their agreement shows little. Gases are ideal, with their translation, rigid rotation, symmetry number and spin. Calculated vibrations are r²SCAN+rVV10's harmonic ones, of the whole molecule and of the surface's light atoms that it engages. A small imaginary one counts as real, and any under 50 cm⁻¹ is raised to that. Vibrations from the clean face are r²SCAN+rVV10's harmonic ones for the same sort of state without the inhibitor, so they leave out any entropy that crowding takes. Estimated vibrations come from a rule of ours, which turns a gas's rigid motions into soft vibrations and is fitted to calculated ones, so their prefactors are only typical ones. On 919 calculated states, most of them outside that fit, it misses the free energy's thermal part by 12% on average (about 13-fold in a rate at 280 °C), and by far more with bulky ligands, so it's shifted to match a like calculated state where there is one. Every site is taken to cover 0.2 nm², to match the calculated one, to ignore its neighbours and to trap each molecule that strikes it while it's empty. Desorption follows from that by detailed balance. “At once” marks a constant over kT/h, about 10¹³ s⁻¹, where this theory fails and no spread is given. A reaction's rate is how fast an unreacted site is converted for good, if that were its only reaction. A product can fall back until its by-product leaves, or until a further step uses it up, which is assumed to take a second. Only the time that a site spends unreacted is counted, so a rate can exceed that step's. A layer's group that leaves as a molecule counts as lost only once it's in the gas. An H atom that splits off an arriving molecule on a metal is assumed not to return. The rate includes the wait for a molecule, so it can't exceed the collisions, and methods that all reach that limit may still differ on the barrier. Tunnelling, other conformers and a weakly bound molecule's free gliding are left out, so the spread isn't the whole error. These are single steps on an ideal face, and not rates of growth.", "celsius": [150, 250, 350], "pressures_Pa": {"precursor": 10, "inhibitor": 100, "co-reactant": 100}}, "surfaces": {"Cu(111)": {"is": "bare Cu(111)", "work_function_eV": {"r²SCAN+rVV10": 4.93}}, "HfO₂": {"is": "amorphous HfO₂ with 6.7 OH per nm²", "note": "This is one patch of 1.2 nm² of one glass, whose sites differ from each other and from other patches'.", "slab's_band_edges_from_the_vacuum_eV": {"r²SCAN+rVV10": {"highest_filled": -5.69, "lowest_empty": -1.4}, "HSE06-D3(BJ)": {"highest_filled": -6.39, "lowest_empty": -1.07}}}}, "precursor_on_the_clean_surfaces": {"Cu(111)": {"cell": "0.88 nm², 64 atoms before the gas, 4×4 k-points and 510 eV", "whole_molecule": {"held_by": "7 bonds between its Hf and the face's Cu and 8 bonds between its I and the face's Cu", "shortest_distances_Å": {"its Hf to the face's Cu": 2.39, "its I to the face's Cu": 2.74}, "its_most_stretched_bond": "Hf–I, by 10%", "bader_charge_of_the_bound_molecule_e": -0.05, "binding_energy_eV": {"r²SCAN+rVV10": -2.83, "rev-vdW-DF2": -2.14, "optB88-vdW": -2.1, "spread": "0.73 eV (26%)"}, "vibrations": "calculated", "desorption": {"log10_prefactor_per_second_at_250_C": 17.4, "log10_rate_constant_per_second": {"r²SCAN+rVV10": [-15.0, -8.8, -4.6], "rev-vdW-DF2": [-6.8, -2.1, 1.0], "optB88-vdW": [-6.3, -1.8, 1.3], "spread": [8.7, 7.0, 5.9]}}}, "fastest_reaction_by_r²SCAN+rVV10_at_250_C": {"equation": "HfI₄ → HfI₃* + I*", "doubts": ["Some of these results are doubtful; see the notes after them."], "sort": "scission of its Hf–I bond", "lengths_at_its_top_Å": {"Hf–I, parting": 3.89}, "bader_charge_of_the_gas's_atoms_at_its_end_e": 0.03, "reaction_energy_eV": {"r²SCAN+rVV10": -2.74, "rev-vdW-DF2": -2.12, "optB88-vdW": -2.14, "spread": "0.62 eV (23%)"}, "vibrations": "calculated", "log10_prefactor_per_second_at_250_C": 12.3, "notes_on_the_results": {"doubts": ["By r²SCAN+rVV10 at 250 °C its product mostly falls back, so its rate rests on the assumed further step, and would be higher if that is quicker, as when its parts move apart on the metal or one of them desorbs."]}}}, "HfO₂": {"cell": "1.19 nm², 105 atoms before the gas, 1×1 k-points and 540 eV", "whole_molecule": {"held_by": "2 bonds between its Hf and the face's O, 1 bond between its I and the face's Hf and 1 hydrogen bond between its I and the face's H", "shortest_distances_Å": {"its Hf to the face's O": 2.12, "its I to the face's Hf": 3.34, "its I to the face's H": 2.65}, "its_most_stretched_bond": "Hf–I, by 9%", "bader_charge_of_the_bound_molecule_e": -0.06, "binding_energy_eV": {"r²SCAN+rVV10": -2.93, "rev-vdW-DF2": -2.4, "optB88-vdW": -2.66, "HSE06-D3(BJ)": -3.43, "ωB97M-V": -3.24, "spread": "1.03 eV (35%)"}, "vibrations": "calculated", "desorption": {"log10_prefactor_per_second_at_250_C": 18.2, "log10_rate_constant_per_second": {"r²SCAN+rVV10": [-15.3, -8.9, -4.6], "rev-vdW-DF2": [-9.0, -3.8, -0.3], "optB88-vdW": [-12.1, -6.3, -2.4], "HSE06-D3(BJ)": [-21.3, -13.7, -8.6], "ωB97M-V": [-19.0, -11.9, -7.1], "spread": [12.3, 9.9, 8.3]}}}, "fastest_reaction_by_r²SCAN+rVV10_at_250_C": {"equation": "O–H* + HfI₄ → O–HfI₃* + HI", "sort": "exchange of its I with the face's O–H", "lengths_at_its_top_Å": {"O–H, parting": 1.58, "H–I, forming": 1.71, "Hf–O, forming": 1.9}, "reaction_energy_with_the_by_product_in_the_gas_eV": {"r²SCAN+rVV10": -1.89, "rev-vdW-DF2": -1.6, "optB88-vdW": -1.78, "HSE06-D3(BJ)": -2.25, "ωB97M-V": -2.11, "spread": "0.65 eV (34%)"}, "desorption_barrier_of_the_by_product_eV": {"r²SCAN+rVV10": 0.52, "rev-vdW-DF2": 0.42, "optB88-vdW": 0.55, "HSE06-D3(BJ)": 0.69, "ωB97M-V": 0.59, "spread": "0.27 eV (52%)"}, "vibrations": "calculated and estimated", "log10_prefactor_per_second_at_250_C": 12.4}, "other_reactions": [{"equation": "HfI₄ → HfI₃* + I*", "r²SCAN+rVV10": {"reaction_energy_eV": -2.54}, "notes_on_the_results": {"doubts": ["At 250 °C its product mostly falls back."]}}]}}, "inhibitor_on_the_clean_surfaces": {"Cu(111)": {"cell": "0.88 nm², 64 atoms before the gas, 4×4 k-points and 540 eV", "whole_molecule": {"held_by": "1 bond between its O and the face's Cu", "shortest_distances_Å": {"its O to the face's Cu": 2.19}, "bader_charge_of_the_bound_molecule_e": 0.0, "binding_energy_eV": {"r²SCAN+rVV10": -0.65, "rev-vdW-DF2": -0.46, "optB88-vdW": -0.53, "spread": "0.19 eV (29%)"}, "vibrations": "calculated", "desorption": {"log10_prefactor_per_second_at_250_C": 15.9, "log10_rate_constant_per_second": {"r²SCAN+rVV10": [9.3, 10.6, 11.4], "rev-vdW-DF2": [11.5, 12.3, 12.9], "optB88-vdW": [10.6, 11.7, 12.3], "spread": [2.2, 1.7, 1.5]}}}, "fastest_reaction_by_r²SCAN+rVV10_at_250_C": {"equation": "EtOH → OEt* + H*, by O–H scission", "doubts": ["Some of these results are doubtful; see the notes after them."], "sort": "scission of its O–H bond", "lengths_at_its_top_Å": {"O–H, parting": 1.39}, "bader_charge_of_the_gas's_atoms_at_its_end_e": -0.89, "reaction_energy_eV": {"r²SCAN+rVV10": -0.92, "rev-vdW-DF2": -0.46, "optB88-vdW": -0.5, "spread": "0.46 eV (50%)"}, "vibrations": "calculated", "log10_prefactor_per_second_at_250_C": 12.9, "notes_on_the_results": {"doubts": ["By r²SCAN+rVV10 at 250 °C its H could return within a second, so its rate holds only if that H is carried off.", "Its reaction energy is that of a lower form of the product, to which no way was calculated."]}}, "other_reactions": [{"equation": "EtOH → C₂H₅O* + H*, by C–H scission", "doubts": ["Some of these results are doubtful; see the notes after them."], "r²SCAN+rVV10": {"reaction_energy_eV": 0.14}, "notes_on_the_results": {"doubts": ["Its reaction energy is that of a lower form of the product, to which no way was calculated."]}}]}, "HfO₂": {"cell": "1.19 nm², 105 atoms before the gas, 1×1 k-points and 540 eV", "whole_molecule": {"held_by": "1 bond between its O and the face's Hf and 1 hydrogen bond between its H and the face's O", "shortest_distances_Å": {"its O to the face's Hf": 2.28, "its H to the face's O": 1.73}, "its_most_stretched_bond": "O–H, by 4%", "bader_charge_of_the_bound_molecule_e": 0.01, "binding_energy_eV": {"rev-vdW-DF2": -1.04, "HSE06-D3(BJ)": -1.16, "ωB97M-V": -1.21}, "vibrations": "calculated", "desorption": {"log10_prefactor_per_second_at_250_C": 17.5, "log10_rate_constant_per_second": {"r²SCAN+rVV10": [4.4, 7.0, 8.6], "rev-vdW-DF2": [6.4, 8.5, 10.0], "optB88-vdW": [4.5, 7.0, 8.7], "HSE06-D3(BJ)": [4.9, 7.3, 9.0], "ωB97M-V": [4.4, 6.9, 8.6], "spread": [2.0, 1.6, 1.4]}}}, "fastest_reaction_by_r²SCAN+rVV10_at_250_C": {"equation": "OH* + EtOH → OEt* + H₂O", "sort": "condensation of its O–H with the face's O–H group", "lengths_at_its_top_Å": {"O–H, parting": 1.18, "H–O, forming": 1.24, "Hf–O, forming": 2.22}, "reaction_energy_with_the_by_product_in_the_gas_eV": {"r²SCAN+rVV10": -0.07, "rev-vdW-DF2": -0.04, "optB88-vdW": -0.09, "HSE06-D3(BJ)": -0.12, "ωB97M-V": -0.05, "spread": "0.08 eV"}, "desorption_barrier_of_the_by_product_eV": {"r²SCAN+rVV10": 0.97, "rev-vdW-DF2": 0.82, "optB88-vdW": 0.91, "HSE06-D3(BJ)": 0.85, "ωB97M-V": 0.98, "spread": "0.16 eV (16%)"}, "vibrations": "calculated", "log10_prefactor_per_second_at_250_C": 13.0}, "other_reactions": [{"equation": "EtOH → OEt* + H*, by O–H scission", "r²SCAN+rVV10": {"reaction_energy_eV": -1.04}, "notes_on_the_results": {"doubts": ["At 250 °C its product mostly falls back."]}}]}}, "inhibitor_layers": {"Cu(111)": {"form": "a layer of C₂H₅O from EtOH, held by O–Cu bonds (EtOH → C₂H₅O* + ½ H₂)", "molecules_in_the_cell": 7, "height_Å": 4.3, "bonds_to_the_face": {"O–Cu": {"for_each_molecule": 3.0, "mean_Å": 2.03}}, "share_of_the_face_hidden_from_above": 0.85, "widest_opening_from_above_Å": 1.5, "widest_opening_with_one_missing_Å": 2.9, "energy_of_adding_the_first_eV": {"r²SCAN+rVV10": -0.61, "rev-vdW-DF2": -0.32, "optB88-vdW": -0.41, "spread": "0.29 eV (48%)"}, "loss_by_heat": {"equation": "C₂H₅O* → C₂H₄O + H*", "reaction_energy_with_the_by_product_in_the_gas_eV": {"r²SCAN+rVV10": 1.18, "rev-vdW-DF2": 0.93, "optB88-vdW": 1.08, "spread": "0.25 eV (21%)"}, "vibrations": "calculated", "log10_rate_per_molecule_per_second": {"r²SCAN+rVV10": [2.8, 4.9, 6.3], "rev-vdW-DF2": [3.7, 5.6, 6.9], "optB88-vdW": [3.3, 6.6]}}, "loss_by_H₂O": {"equation": "C₂H₅O* + H₂O → EtOH + OH*", "doubts": ["Some of these results are doubtful; see the notes after them."], "reaction_energy_with_the_by_product_in_the_gas_eV": {"r²SCAN+rVV10": 0.48, "rev-vdW-DF2": 0.4, "optB88-vdW": 0.47, "spread": "0.08 eV (17%)"}, "vibrations": "calculated", "log10_rate_per_molecule_per_second": {"r²SCAN+rVV10": [1.3, 2.4, 2.9], "rev-vdW-DF2": [2.3, 3.0, 3.1], "optB88-vdW": [1.5, 2.5, 3.1], "spread": [1.0, 0.6, 0.2]}, "notes_on_the_results": {"doubts": ["This is of H₂O's binding. The face has rearranged under the bound molecule, in that 2 of its Cu–O bonds parted. The binding includes that, and no barrier to it was searched for."]}}}, "HfO₂": {"form": "a layer of C₂H₅O from EtOH, held by O–Hf bonds, in place of some of the face's OH (EtOH + OH* → C₂H₅O* + H₂O)", "molecules_in_the_cell": 7, "molecules_per_nm2": 5.9, "height_Å": 2.4, "bonds_to_the_face": {"O–Hf": {"for_each_molecule": 1.7, "mean_Å": 2.14}}, "share_of_the_face_hidden_from_above": 0.85, "widest_opening_from_above_Å": 3.0, "widest_opening_with_one_missing_Å": 3.3, "face's_protons_left_in_the_cell": {"O–H": 1}, "energy_of_adding_the_first_eV": {"r²SCAN+rVV10": -0.16, "rev-vdW-DF2": -0.15, "optB88-vdW": -0.19, "HSE06-D3(BJ)": -0.18, "ωB97M-V": -0.16, "spread": "0.04 eV (25%)"}, "loss_by_heat": {"equation": "C₂H₅O* + H* → EtOH", "reaction_energy_with_the_by_product_in_the_gas_eV": {"r²SCAN+rVV10": 1.13, "rev-vdW-DF2": 0.88, "optB88-vdW": 1.02, "HSE06-D3(BJ)": 1.08, "ωB97M-V": 1.12, "spread": "0.25 eV (22%)"}, "vibrations": "calculated", "log10_rate_per_molecule_per_second": {"r²SCAN+rVV10": [5.6, 8.0, 9.4], "rev-vdW-DF2": [8.4, 9.7, 10.4], "optB88-vdW": [6.9, 8.9, 10.0], "HSE06-D3(BJ)": [6.2, 8.4, 9.5], "ωB97M-V": [5.7, 7.9, 9.1], "spread": [2.8, 1.8, 1.3]}, "notes_on_the_results": {"doubts": ["The step C₂H₅O* + H* → EtOH uses up a cell's 1 remaining acidic H, so by itself it can take at most 1 of its 7 molecules, and only thins the layer."]}}, "loss_by_H₂O": {"equation": "C₂H₅O* + H₂O → EtOH + OH*", "reaction_energy_with_the_by_product_in_the_gas_eV": {"r²SCAN+rVV10": 0.16, "rev-vdW-DF2": 0.16, "optB88-vdW": 0.26, "HSE06-D3(BJ)": 0.21, "ωB97M-V": 0.21, "spread": "0.10 eV (62%)"}, "vibrations": "calculated", "log10_rate_per_molecule_per_second": {"r²SCAN+rVV10": [3.8, 5.2, 5.0], "rev-vdW-DF2": [4.8, 4.5, 4.1], "optB88-vdW": [3.3, 4.5, 4.5], "HSE06-D3(BJ)": [4.3, 4.2, 3.9], "ωB97M-V": [3.2, 4.5]}}}}, "precursor_on_a_full_layer": {"Cu(111)": {"note": "These take the layer as given, though r²SCAN+rVV10 doesn't show it to stay at 150 or 250 or 350 °C.", "cell": "1.48 nm², with 164 atoms in the slab and its layer, 2×2 k-points and a cutoff of 540 eV", "not_searched": ["No further reaction was searched, since in the learned potential the precursor reacts freely with the face itself."], "whole_molecule": {"held_by": "no bond or hydrogen bond, going by distances", "shortest_distances_Å": {"its I to an inhibitor's H": 3.18}, "height_of_its_Hf_above_the_undisturbed_layer's_highest_heavy_atom_Å": 3.8, "bader_charge_of_the_bound_molecule_e": -0.02, "binding_energy_eV": {"r²SCAN+rVV10": -0.46, "rev-vdW-DF2": -0.42, "optB88-vdW": -0.62, "spread": "0.20 eV (43%)"}, "vibrations": "estimated", "desorption": {"log10_rate_constant_per_second": {"r²SCAN+rVV10": ["at once", "at once", "at once"], "rev-vdW-DF2": ["at once", "at once", "at once"], "optB88-vdW": [11.7, 12.9, "at once"]}}}}, "HfO₂": {"note": "These take the layer as given, though r²SCAN+rVV10 doesn't show it to stay at 150 or 250 or 350 °C.", "cell": "1.19 nm², with 147 atoms in the slab and its layer, 1×1 k-points and a cutoff of 540 eV", "not_searched": ["The clean face's reaction HfI₄ → HfI₃* + I* wasn't searched here."], "whole_molecule": {"held_by": "no bond or hydrogen bond, going by distances", "shortest_distances_Å": {"its I to an inhibitor's H": 2.94}, "height_of_its_Hf_above_the_undisturbed_layer's_highest_heavy_atom_Å": 0.4, "bader_charge_of_the_bound_molecule_e": 0.07, "binding_energy_eV": {"r²SCAN+rVV10": -0.69, "rev-vdW-DF2": -0.6, "optB88-vdW": -0.91, "HSE06-D3(BJ)": -1.08, "ωB97M-V": -0.87, "spread": "0.48 eV (70%)"}, "vibrations": "estimated", "desorption": {"log10_prefactor_per_second_at_250_C": 17.8, "log10_rate_constant_per_second": {"r²SCAN+rVV10": [10.9, 12.2, 13.1], "rev-vdW-DF2": [11.9, "at once", "at once"], "optB88-vdW": [8.2, 10.1, 11.3], "HSE06-D3(BJ)": [6.3, 8.5, 10.0], "ωB97M-V": [8.7, 10.5, 11.6], "spread": [5.6, null, null]}}}, "other_reactions": [{"doubts": ["Some of these results are doubtful; see the notes after them."], "r²SCAN+rVV10": {"reaction_energy_with_the_by_product_in_the_gas_eV": -0.19}, "notes_on_the_results": {"doubts": ["Its saddle wasn't followed down to the reactants and the products.", "Other bonds changed too, or an inhibitor was pushed up, and the energies include that."]}}]}}, "precursor_on_a_layer_with_one_molecule_missing": {"Cu(111)": {"note": "These take the layer as given, though r²SCAN+rVV10 doesn't show it to stay at 150 or 250 or 350 °C.", "cell": "1.48 nm², with 156 atoms in the slab and its layer, 2×2 k-points and a cutoff of 540 eV", "doubts": ["Some of these results are doubtful; see the notes after them."], "whole_molecule": {"held_by": "bonding of its Hf to an inhibitor's O, bonding of its I to the face's Cu and bonding of its Hf to the face's Cu", "shortest_distances_Å": {"its Hf to the face's Cu": 2.84, "its I to the face's Cu": 2.6, "its Hf to an inhibitor's O": 1.87}, "height_of_its_Hf_above_the_undisturbed_layer's_highest_heavy_atom_Å": -0.7, "bader_charge_of_the_bound_molecule_e": 0.24, "binding_energy_eV": {"r²SCAN+rVV10": -3.66, "rev-vdW-DF2": -3.12, "optB88-vdW": -3.22, "spread": "0.54 eV (15%)"}, "vibrations": "estimated", "desorption": {"log10_prefactor_per_second_at_250_C": 18.2, "log10_rate_constant_per_second": {"r²SCAN+rVV10": [-24.7, -16.5, -10.9], "rev-vdW-DF2": [-18.2, -11.2, -6.5], "optB88-vdW": [-19.4, -12.2, -7.3], "spread": [6.5, 4.4]}}}, "reactions": "No further reaction was searched, since in the learned potential the precursor reacts freely with the face itself. The products of scission of its Hf–I bond didn't keep their bonds as DFT relaxed them.", "notes_on_the_results": {"doubts": ["The search moved inhibitors by up to 2.2 Å across the face, and the energies include that. No barrier to those moves was calculated, so the layer may block more than this shows."]}}}, "comparison": {"about": "These are calculated steps on ideal slabs, and no forecast of whether or where a film grows, even where the methods agree. A rule that we built on such steps called 22 of 50 published cases of selective deposition rightly (44%), where always saying “no selectivity” gets 25. What follows comes from the same states as the rates above. The precursor's uptake is how often an empty site gains it for at least a second. Where the bound molecule stays that long, every collision is assumed to count, less any that a calculated saddle before that state turns back. Otherwise it's the collisions times the chance of its likeliest reaction that leaves its central atom there. It has a range where a product can fall back or carry that atom off, or where the whole molecule, if it ignored its neighbours, would fill most sites but leaves within a second, as the further step that uses that state up takes a second or no time. Where r²SCAN+rVV10 has a by-product leave within that second, its calculated exit is the further step, and gives no range. By our own criterion the inhibitor stays where a lone molecule takes the layer's form within 100 s at 100 Pa, and then can't return to the gas within a second. A form that loses an H to a metal, or an acidic one to a bare metallic nitride's N or a metal's adsorbed O (whose hop to the metal is assumed), stays instead unless it's over 0.2 eV uphill in free energy, with that H adsorbed or gone as H₂ at 0.1 Pa, and always where we lack the H's energy. The layer is then taken to be complete, unless heat removes one of its molecules, or takes one over the top of a scission on a metal (other than a β hydrogen's), within a second, which may only thin it, and the precursor then has no rate. Nor has it where a form that wouldn't last crosses such a top, or loses one of two fragments other than H, sooner than it returns to the gas. Otherwise, where no form stays the surface is taken to be clean, though a few molecules may still break there, and where only another form does, whose layer wasn't calculated, the precursor has no rate. A layer is full by our own cut-off on what a further molecule gains, and a missing molecule's site is as it was before the inhibitor came. Further bonds, cross-links and reactions of a molecule's leftover ligands are left out, and only a few sorts of loss were searched. A form that has given off a by-product is assumed not to return, though on a hydroxylated oxide it might, by taking a neighbouring OH's proton.", "the_inhibitor's_fate": {"Cu(111)": {"r²SCAN+rVV10": ["reacts too slowly to stay", "thins or decomposes", "thins or decomposes"], "rev-vdW-DF2": ["reacts too slowly to stay", "doesn't stay", "doesn't stay"], "optB88-vdW": ["reacts too slowly to stay", "reacts too slowly to stay", "doesn't stay"]}, "HfO₂": {"r²SCAN+rVV10": ["is thinned by heat", "is thinned by heat", "is thinned by heat"], "rev-vdW-DF2": ["is thinned by heat", "is thinned by heat", "is thinned by heat"], "optB88-vdW": ["is thinned by heat", "is thinned by heat", "is thinned by heat"], "HSE06-D3(BJ)": ["is thinned by heat", "is thinned by heat", "is thinned by heat"], "ωB97M-V": ["is thinned by heat", "is thinned by heat", "is thinned by heat"]}}, "log10_of_the_precursor's_uptake_on_Cu(111)_over_that_on_HfO₂": {"without the inhibitor": {"r²SCAN+rVV10": [0.0, 0.0, 0.0], "rev-vdW-DF2": [0.0, 0.0, -0.9], "optB88-vdW": [0.0, 0.0, -0.8], "spread": [0.0, 0.0, 0.9]}}, "at_250_C": {"the inhibitor": "By r²SCAN+rVV10, on Cu(111) the inhibitor thins or decomposes, and on HfO₂ it is thinned by heat. On Cu(111) the layer's form lasts only if the H that it loses is carried off. On Cu(111) heat removes a better-held molecule of the layer in about 10^-5 s (C₂H₅O* → C₂H₄O + H*, +1.2 eV). What that leaves can differ from the calculated gap. On Cu(111) H₂O removes a better-held molecule of the layer in about 10^-2 s (C₂H₅O* + H₂O → EtOH + OH*, +0.5 eV). What that leaves can differ from the calculated gap. On HfO₂ heat removes a better-held molecule of the layer in about 10^-8 s (C₂H₅O* + H* → EtOH, +1.1 eV), but that uses up the acidic H, and so only thins it. What that leaves can differ from the calculated gap. On HfO₂ H₂O removes a better-held molecule of the layer in about 10^-5 s (C₂H₅O* + H₂O → EtOH + OH*, +0.2 eV). What that leaves can differ from the calculated gap. By rev-vdW-DF2, on Cu(111) it doesn't stay. By optB88-vdW, on Cu(111) it reacts too slowly to stay.", "without the inhibitor": "By r²SCAN+rVV10, on Cu(111) the precursor binds by 2.8 eV and stays, and is assumed to be taken up at every collision, which is an upper limit, as any barrier on its way in is left out. On HfO₂ the precursor binds by 2.9 eV and stays, and is assumed to be taken up at every collision, which is an upper limit, as any barrier on its way in is left out. Its calculated uptake is within tenfold on the two by all 3 methods. It's over 1 s⁻¹ on both by all 3 methods."}}, "run_times": {"about": "Measured hours of all the calculations that this pair draws on, most of which other records share. A card is a GPU.", "programs": ["dft", "dft", "PET-MAD-S 1.6.0", "dft-python", "simple-dftd3 1.7"], "r²SCAN+rVV10": {"core_hours": 1040.42, "card_hours": 0.07}, "rev-vdW-DF2": {"core_hours": 155.35}, "optB88-vdW": {"core_hours": 176.83}, "HSE06-D3(BJ)": {"core_hours": 76.97, "card_hours": 0.24}, "ωB97M-V": {"core_hours": 309.52, "card_hours": 0.5}, "searches, and other runs": {"core_hours": 856.81, "card_hours": 0.3}}}